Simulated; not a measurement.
{"material": "amorphous SrTiO₃", "defect": "F in place of O", "method": "These results are calculated by density functional theory, in the hybrid HSE06 unless a key names another functional. The film is modelled by 6 periodic cells, with no surface, which were chosen from 8 for a low energy and a wide gap. First the learned potential PET-MAD-S 1.6 quenched them from the melt at about 60 K/ps, with springs to keep hot anions from pairing. r²SCAN then aged each by keeping whichever of over 100 local disturbances lowered it, and r²SCAN+rVV10 relaxed it to zero stress. Plain r²SCAN then relaxed its atoms once more. Each site is a random O atom of a cell. The film only relaxes about the defect, and isn't melted or annealed with it, so an impurity that was there during growth may be bonded otherwise. Our plane-wave PAW DFT code relaxed each charge at fixed volume and spin, first in r²SCAN (500 eV) from distorted starts and from the neighbouring charges' structures, and then in HSE06 (450 eV) from the best of those, at Γ. Spin–orbit coupling and zero-point motion are left out. Charged cells have Kumagai and Oba's correction, and vertical levels that of Gake et al., both in our own code, with the film's dielectric constants from perturbation theory in r²SCAN, at Γ in one to three of its cells.", "known_error": "In our tests, mostly on vacancies, H and main-group guests in oxides and nitrides, a site's thermodynamic level in HSE06 moved by 0.05 eV in VASP at the same structures (root mean square), by 0.2 in a cell four times as large, and by 0.2 with 60% more starts, which moved a mean of six sites by 0.1. Most hardly moved, and a few by 1 eV or more. Those starts moved HSE06's vertical levels by 0.4 eV, and formation energies in both HSE06 and r²SCAN by 0.2, apart from two sites in Si₃N₄. Where we compared them, HSE06's gaps of such cells lay from about 1.5 eV under measured ones (SiO₂ and AlN) to about 1 over (Nb₂O₅), so whether a level near an edge is in a real film's gap isn't settled.", "check_against_measurements": "In HSE06, eleven vertical levels in amorphous oxides were 0.9 eV from measured absorption, photoemission and detrapping energies (root mean square), which misses our bar of 0.6, though an absorption also has the attraction that these leave out. The error in a change was 1.2 eV, against 2.1 for predicting none. HSE06's thermodynamic levels in two silicate glasses failed against redox potentials in melts: under 80% of pairs were in order, and changes were worse than predicting none. A melt compensates each charge and these cells don't, and the errors follow the defect's charge, by about 1 eV for each unit.", "definitions": "A level is the Fermi level at which two relaxed charges are equal in energy, whatever barrier lies between them. A vertical level keeps the atoms of its first charge, and has no attraction between electron and hole. Each method's edges are its own highest filled and lowest empty levels of the same cell with nothing added. They can be tail states, and they and the film's own traps can lie on the miscoordinated atoms that a fast quench leaves. U is the level at which a charge gains an electron less that at which it loses one. It is given only at sites where every carrier is on or beside the defect, so its mean needn't be the difference of the mean levels. A carrier counts as spread if under about half of it lies in a sphere of 15 atoms' volume. So small a cell can't hold a shallow, hydrogen-like state. A state with no unpaired electron is spin-restricted. Each method has its own state of each charge, which is the lowest that it found, except that one with a spread carrier has to be 0.7 eV lower to count, and one with a carrier trapped elsewhere 0.5 eV. Charges that weren't tried can be lower, as the film itself can trap further carriers. A bond is any contact within 0.45 Å of the covalent radii's sum that no third atom bridges at over 80°. Formation energies have the Fermi level at the method's own valence edge, and exchange atoms with F₂ molecules and O₂ molecules. They leave out what the glass itself gained, where undoing the defect shows a gain. An atom's spin or share is that in its Voronoi cell.", "charges_tried": ["+1", "0", "−1"], "site": "3 of 6", "place_angstrom": [4.63, 5.08, 3.17], "bonds_of_the_O_that_was_there_in_r2scan": "Ti at 1.93, Ti at 2.00, Ti at 2.22, Sr at 2.48 Å", "the_host_cells_atoms_by_number_of_bonds_in_r2scan": {"O": {"3": 5, "4": 50, "5": 7, "6": 1}, "Sr": {"6": 7, "7": 8, "8": 5, "9": 1}, "Ti": {"4": 3, "5": 11, "6": 7}}, "structure_before_relaxing_made_from_the_r2scan_host": {"lattice_angstrom": [[11.276, 0.061, 0.362], [0.058, 11.04, -0.125], [0.376, -0.13, 12.025]], "positions_angstrom": {"O1": [2.14, 9.88, 2.9], "O2": [3.63, 4.56, 11.23], "O3": [3.22, 4.97, 8.41], "O4": [2.1, 11.0, 0.43], "O5": [11.29, 9.67, 11.74], "O6": [5.73, 1.64, 10.66], "O7": [7.1, 1.14, 0.83], "O8": [6.98, 6.11, 3.68], "O9": [2.59, 9.4, 5.46], "O10": [4.28, 10.55, 9.58], "O11": [5.54, 3.71, 0.81], "O12": [1.53, 6.75, 10.02], "O13": [5.35, 9.68, 12.7], "O14": [8.97, 7.04, 8.96], "O15": [0.37, 9.31, 8.55], "O16": [8.07, 4.92, 1.52], "O17": [10.39, 0.98, 8.86], "O18": [9.94, 7.05, 2.75], "O19": [-0.15, 11.78, 5.2], "O20": [0.63, 2.52, 0.6], "O21": [6.67, 8.73, 8.62], "O22": [0.37, 2.01, 3.26], "O23": [2.42, 8.28, 0.55], "O24": [10.29, 5.78, 11.93], "O25": [4.2, 2.72, 5.02], "O26": [6.93, 2.51, 6.36], "O27": [7.71, 4.92, 7.4], "O28": [10.54, 0.25, 1.98], "O29": [6.43, 3.23, 3.22], "O30": [10.13, 1.13, 11.49], "O31": [0.64, 5.27, 1.4], "O32": [10.93, 3.56, 9.68], "O33": [10.04, 6.41, 5.45], "O34": [6.11, 11.62, 7.82], "O35": [1.06, 6.45, 7.1], "O36": [7.2, 9.19, 2.48], "O37": [3.29, 2.39, 9.82], "O38": [5.06, 2.98, 8.04], "O39": [6.09, 7.84, 5.69], "O40": [0.86, 4.46, 4.18], "O41": [3.58, 0.94, 7.33], "O42": [8.44, 3.21, 11.34], "O43": [5.76, 6.49, 1.13], "O44": [10.09, 4.33, 3.09], "O45": [8.73, 1.11, 3.95], "O46": [5.36, 5.22, 5.94], "O47": [4.18, 8.35, 2.67], "O48": [6.08, 4.64, 9.6], "O49": [1.18, 0.4, 10.26], "O50": [10.3, 9.67, 4.11], "O51": [8.26, 2.51, 8.84], "O52": [4.23, 1.44, 2.59], "O53": [9.02, 9.31, 6.89], "O54": [5.28, 0.24, 5.3], "O55": [1.52, 2.73, 6.12], "O56": [1.11, 7.37, 3.73], "O57": [2.7, 3.57, 2.29], "O58": [9.91, 3.28, 6.23], "O59": [3.58, 7.83, 8.31], "O60": [3.52, 6.88, 4.87], "O61": [9.04, 9.82, 9.95], "O62": [7.53, 8.25, 11.92], "Sr63": [7.97, 4.18, 5.0], "Sr64": [3.69, 2.02, 12.33], "Sr65": [10.15, 5.21, 7.72], "Sr66": [8.67, 10.24, 0.58], "Sr67": [9.08, 2.47, 1.73], "Sr68": [6.44, 10.2, 10.55], "Sr69": [2.88, 4.71, 5.82], "Sr70": [5.87, 6.55, 7.92], "Sr71": [1.45, 1.84, 8.29], "Sr72": [8.78, 0.91, 6.92], "Sr73": [6.44, 11.49, 3.05], "Sr74": [0.22, 8.78, 1.76], "Sr75": [10.63, 7.65, 10.56], "Sr76": [1.16, 4.5, 11.0], "Sr77": [7.72, 5.71, 11.25], "Sr78": [2.66, 0.68, 4.68], "Sr79": [0.17, 8.72, 6.07], "Sr80": [8.3, 8.18, 4.55], "Sr81": [3.26, 5.99, 1.32], "Sr82": [2.47, 9.2, 10.27], "Sr83": [4.75, 9.56, 6.96], "Ti84": [6.33, 5.07, 2.27], "Ti85": [11.11, 6.03, 4.12], "Ti86": [11.38, 2.72, 5.44], "Ti87": [0.38, 0.63, 0.08], "Ti88": [5.36, 6.47, 4.74], "Ti89": [2.29, 6.6, 8.41], "Ti90": [4.55, 3.09, 3.28], "Ti91": [6.87, 2.4, 11.86], "Ti92": [0.91, 3.57, 2.28], "Ti93": [6.06, 8.39, 1.34], "Ti94": [9.81, 5.61, 1.68], "Ti95": [2.75, 8.32, 4.05], "Ti96": [10.36, 0.39, 3.93], "Ti97": [4.26, 4.02, 9.63], "Ti98": [9.67, 2.36, 10.08], "Ti99": [4.56, 1.1, 8.98], "Ti100": [6.92, 3.5, 8.09], "Ti101": [8.45, 8.73, 8.5], "Ti102": [3.23, 9.59, 1.41], "Ti103": [5.26, 1.64, 6.4], "Ti104": [10.87, 10.64, 9.9], "F105": [4.63, 5.08, 3.17]}}, "gap_in_hse06_ev": 4.63, "gap_in_r2scan_ev": 3.29, "levels": [{"charges": "+1/0", "above_valence_edge_in_hse06_ev": 3.86, "below_conduction_edge_in_hse06_ev": 0.77, "above_valence_edge_in_r2scan_ev": 3.01, "notes_on_hse06": ["Here the spin changes on the atoms beside the F, and hardly on the F itself."]}, {"charges": "0/−1", "above_valence_edge_in_hse06_ev": 3.83, "below_conduction_edge_in_hse06_ev": 0.8, "above_valence_edge_in_r2scan_ev": 3.3, "notes_on_hse06": ["Here a carrier lies mainly on the film's atoms beyond the defect's first neighbours at charge −1, in a trap that the film has anyway or that the defect made."]}, {"charges": "+1/−1", "above_valence_edge_in_hse06_ev": 3.85, "below_conduction_edge_in_hse06_ev": 0.78, "above_valence_edge_in_r2scan_ev": 3.16, "notes_on_hse06": ["Here a carrier lies mainly on the film's atoms beyond the defect's first neighbours at charge −1, in a trap that the film has anyway or that the defect made."]}], "vertical_levels": [{"from_charge": "0", "to_charge": "+1", "above_valence_edge_in_hse06_ev": 2.6, "below_conduction_edge_in_hse06_ev": 2.03}], "states_in_hse06": [{"charge": "+1", "unpaired_electrons": 0, "lowest_of_the_charges_tried_at_fermi_levels": "below 3.85 eV", "formation_energy_in_hse06_ev": -3.89, "formation_energy_in_r2scan_ev": -3.08, "correction_included_in_hse06_ev": 0.1, "bonds_of_the_added_F": "Ti at 2.12, Ti at 2.15, Ti at 2.34, Sr at 2.48 Å", "unpaired_electrons_tried_in_either_method": [0], "starts": {"HSE06": 1, "r²SCAN": 7}, "largest_force_ev_per_angstrom": 0.022, "relaxed_positions_of_atoms_that_moved_over_0.15_angstrom": {"O29": [6.33, 3.35, 3.23]}}, {"charge": "0", "unpaired_electrons": 1, "carriers": "on or beside the defect", "formation_energy_in_hse06_ev": -0.03, "formation_energy_in_r2scan_ev": -0.07, "bonds_of_the_added_F": "Ti at 2.12, Ti at 2.13, Ti at 2.39, Sr at 2.51 Å", "atoms_with_most_spin": [{"atom": "Ti84", "spin": 0.84, "from_the_added_atom_angstrom": 2.1, "bonds": "O at 1.94, O at 1.95, O at 2.00, O at 2.01, F at 2.12, O at 2.19 Å"}], "other_minima": [{"uncorrected_energy_over_this_in_hse06_ev": -0.24, "unpaired_electrons": 1, "carriers": "some trapped elsewhere in the film"}], "unpaired_electrons_tried_in_either_method": [1], "starts": {"HSE06": 3, "r²SCAN": 10}, "largest_force_ev_per_angstrom": 0.048, "relaxed_positions_of_atoms_that_moved_over_0.15_angstrom": {"Ti88": [5.43, 6.57, 4.84], "Ti90": [4.45, 2.97, 3.24], "F105": [4.46, 5.1, 3.23]}}, {"charge": "−1", "unpaired_electrons": 2, "carriers": "some trapped elsewhere in the film", "lowest_of_the_charges_tried_at_fermi_levels": "above 3.85 eV", "formation_energy_in_hse06_ev": 3.8, "formation_energy_in_r2scan_ev": 3.23, "correction_included_in_hse06_ev": 0.17, "bonds_of_the_added_F": "Ti at 2.13, Ti at 2.19, Ti at 2.40, Sr at 2.47 Å", "atoms_with_most_spin": [{"atom": "Ti87", "spin": 0.85, "from_the_added_atom_angstrom": 6.9, "bonds": "O at 1.91, O at 1.98, O at 2.09, O at 2.12, O at 2.13, O at 2.23 Å"}, {"atom": "Ti85", "spin": 0.79, "from_the_added_atom_angstrom": 4.7, "bonds": "O at 1.80, O at 1.99, O at 2.06, O at 2.19, O at 2.22, O at 2.45 Å"}], "other_minima": [{"uncorrected_energy_over_this_in_hse06_ev": 0.07, "unpaired_electrons": 2}, {"uncorrected_energy_over_this_in_hse06_ev": 0.15, "unpaired_electrons": 2}, {"uncorrected_energy_over_this_in_hse06_ev": 0.7, "unpaired_electrons": 0}], "unpaired_electrons_tried_in_either_method": [0, 2], "starts": {"HSE06": 4, "r²SCAN": 15}, "largest_force_ev_per_angstrom": 0.043, "relaxed_positions_of_atoms_that_moved_over_0.15_angstrom": {"O1": [2.45, 9.87, 2.88], "O3": [3.39, 5.11, 8.34], "O4": [2.31, 11.03, 0.34], "O8": [6.87, 6.24, 3.5], "O13": [5.46, 9.59, 12.93], "O18": [9.93, 7.19, 2.59], "O19": [-0.07, 11.93, 5.25], "O29": [6.29, 3.38, 3.25], "O39": [6.21, 7.97, 5.69], "O43": [5.7, 6.37, 1.06], "O46": [5.47, 5.36, 5.7], "O47": [4.49, 7.97, 3.03], "O50": [10.5, 9.73, 4.22], "O55": [1.23, 3.14, 6.42], "O56": [1.35, 7.36, 3.65], "O58": [9.8, 3.36, 6.05], "O60": [3.58, 7.05, 5.28], "O62": [7.53, 8.16, 12.07], "Sr63": [7.8, 4.35, 5.03], "Sr68": [6.39, 10.03, 10.64], "Sr74": [0.35, 8.81, 1.83], "Sr80": [8.45, 8.25, 4.57], "Ti86": [11.38, 2.88, 5.46], "Ti88": [5.36, 6.79, 4.67], "Ti90": [4.43, 3.02, 3.2], "Ti93": [6.12, 8.26, 1.54], "Ti102": [3.25, 9.8, 1.27], "F105": [4.45, 5.15, 3.16]}}]}